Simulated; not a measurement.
{"formula": "Cs3KAu2O", "space_group": "Immm", "property": "orbital make-up of the electronic states", "method": {"name": "r²SCAN, with Löwdin's projections of the states", "program": "our DFT code", "known_error": "In our tests on 61 crystals, our DFT code and VASP agreed within 0.05 eV on a centre and 1 point on a share nine times in ten, but another choice of orbitals often changes a share by 10 to 60% of itself, and typically moves a centre by 0.1 eV, or by 0.3 for an early metal's d and 0.7 for a metal's p."}, "notes": ["Our DFT code projects the states on free atoms' orbitals, made orthogonal by Löwdin's method, and our own script averages over energy, so counts and shares are approximate.", "A shell's centre is the mean energy of the middle 80% of its filled states, over all its element's atoms, and its marks are the means around their 10% and 90% points. Its count includes its share of the bonds, so a formally empty shell has one too.", "What a shell has below the lowest energy that is counted, as in the 2s bands of N, O and F, is left out, so its count can be short.", "Energies are from the valence-band top, and states are counted down to −12 eV, or −17 for Cs 5p and K 3p. A shell may have gaps between its marks, so its centre is a mean and needn't be a level. Weight in a distant band can pull a mark far out, and the centre too.", "The shares of the highest filled and the lowest empty state are means over any states that are degenerate with them. Those within 0.3 eV can differ, since a flatter band nearby can outweigh that state.", "The empty d shell of Cs isn't projected on, so the other atoms' shares take in part of that weight.", "These states are calculated without spin–orbit coupling, which would split Au 5d and Cs 5p.", "The remaining notes are on the crystal's structure and ground state.", "In an intermetallic compound, boride, carbide or silicide of a transition metal, the gap in r²SCAN can be too wide as well as too narrow."], "caution": "Some of these results are doubtful; see the notes after them.", "values": {"filled_shells": {"Cs 5p": {"electrons_per_atom": 6.0, "centre_eV": -9.45, "lower_mark_eV": -9.8, "upper_mark_eV": -8.7}, "K 3p": {"electrons_per_atom": 6.0, "centre_eV": -14.48, "lower_mark_eV": -14.7, "upper_mark_eV": -13.9}, "Au 5d": {"electrons_per_atom": 10.0, "centre_eV": -3.46, "lower_mark_eV": -3.5, "upper_mark_eV": -3.4}, "O 2p": {"electrons_per_atom": 5.4, "centre_eV": -0.76, "lower_mark_eV": -1.2, "upper_mark_eV": -0.3}}, "shares_within_0.3_eV_of_the_valence_band_top_percent": {"O 2p": 90, "the rest": 10}, "shares_within_0.3_eV_of_the_conduction_band_bottom_percent": {"O 2p": 1, "the rest": 99}, "shares_of_the_highest_filled_state_percent": {"O 2p": 92, "the rest": 8}, "shares_of_the_lowest_empty_state_percent": {"O 2p": 1, "the rest": 99}}, "structure": {"cell": {"a": 5.285, "b": 5.765, "c": 18.114}, "sites": [["Cs", "2a", 0, 0, 0], ["Cs", "4j", 0.5, 0, 0.3454], ["K", "2c", 0.5, 0.5, 0], ["Au", "4j", 0.5, 0, 0.1388], ["O", "2d", 0.5, 0, 0.5]], "relaxed_in": "r²SCAN", "starting_structure": "a calculated one from the Alexandria database"}, "ground_state": {"method": "r²SCAN", "program": "our DFT code", "energy_above_hull_meV_per_atom": 43, "magnetic_order": "none"}, "notes_on_the_results": {"notes": ["The highest energy at which Cs 5p holds most of the states is −8.37 eV, and the next band begins 4.75 eV above that. The highest energy at which K 3p holds most of the states is −13.82 eV, and the next band begins 3.80 eV above that.", "The rest of the states lies in shells that aren't named, such as most elements' outer s, or in no orbital, as between the atoms. At the conduction-band bottom it is so large that the named shells are a poor description. Most metals' empty p shells aren't projected on, so their neighbours' counts and shares take in part of that weight."]}, "run_times": {"this_property": ["Our DFT code, r²SCAN single point with density of states (7 atoms, 6×6×6 k-mesh, 11×11×11 k-mesh for the density of states): 35 s on 16 vCPUs (Intel Xeon)."]}}